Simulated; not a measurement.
{"formula": "In8SbAs7", "space_group": "F-43m", "property": "dilute substitutional solute", "of": {"solute": "Al"}, "method": {"name": "r²SCAN+rVV10 supercell, relaxed in a fixed cell and corrected for its strain", "program": "dft", "known_error": "In pure non-magnetic metals, plain r²SCAN missed 22 measured heats of solution by 0.13 eV on average and up to 0.5, 32 changes of volume by 0.6 Å³ and up to 3.8, with transition metals' the worst, and 18 bindings with a vacancy by 0.07 eV and up to 0.2, and all three heats at saturation were 0.3 to 0.7 eV too high; no compound was checked."}, "notes": ["One atom of Al took the place of one of In or As or Sb in a supercell of 64 atoms that repeats every 12.3 Å, and the atoms were relaxed in the fixed cell. Each of five unlike sites was calculated.", "No site between the atoms was calculated. Each relaxation kept its starting symmetry, so a lower form with less would have been missed. Zero-point motion and the entropy of vibrations are left out.", "An element's sites are numbered in the order in which the structure lists them.", "The values leave out spin–orbit coupling."], "caution": "Some of these results are doubtful; see the notes after them.", "values": {"replaces": "In", "site": ["In", "16e", 0.1295, 0.1295, 0.1295], "heat_of_solution_from_its_element_eV": -0.81, "chemical_potential_of_the_replaced_atom_for_that_heat_from_its_element_eV": -0.4, "heat_of_solution_at_saturation_eV": 0.09, "change_of_volume_Å3_per_solute_atom": -12.1}, "structure": {"cell": {"a": 12.278}, "sites": [["In", "16e", 0.1295, 0.1295, 0.1295], ["In", "16e", 0.6247, 0.6247, 0.6247], ["Sb", "4a", 0, 0, 0], ["As", "4b", 0.5, 0.5, 0.5], ["As", "24g", 0.5005, 0.25, 0.25]], "relaxed_in": "r²SCAN+rVV10", "starting_structure": "an ordered model of a disordered alloy, made by putting other elements into a structure from the Materials Project or the Crystallography Open Database and relaxing it with the learned potential PET-OMat"}, "ground_state": {"method": "r²SCAN+rVV10", "program": "dft", "energy_above_hull_meV_per_atom": 12, "magnetic_order": "none"}, "notes_on_the_results": {"notes": ["Its heat of solution on In1 is −0.81 eV, counted from fcc Al (space group Fm-3m), so dissolving it gives off heat. That is for the growth of the host that favours the solute most, with a chemical potential, counted from the element at 0 K, of −0.40 eV for In, in equilibrium with elemental Sb and solid InAs from the Materials Project. It would be −0.69 eV on In2, 1.78 eV on As2, 1.92 eV on Sb and 2.01 eV on As1, in the growth that favours each. So those differences aren't site preferences. In a growth in which the host is poorest in In, the Al prefers the site of In1 to that of As2 by 2.99 eV. In a growth in which the host is poorest in As, the Al prefers the site of In1 to that of As2 by 2.18 eV. In a growth in which the host is poorest in Sb, the Al prefers the site of In1 to that of As2 by 2.18 eV. At saturation the heat on In1 is 0.09 eV, with chemical potentials, counted from the elements at 0 K, of −0.90 eV for Al and −0.40 eV for In, in equilibrium with solid InSb from the Materials Project and solid InAlAs₂ from Alexandria. That heat depends on how stable solid InAlAs₂ really is, for which only a predicted structure was used. The higher that is, the less dissolves.", "Relaxing moves the nearest atoms: 3 As by 0.14 Å inwards on average; 1 Sb by 0.14 Å inwards. By the cell's stress and the host's bulk modulus, each atom of Al would shrink the crystal by 12.1 Å³, or 42% of a mean atom's volume. No moment was put on the solute.", "Only the neutral solute was calculated. The host's bands only touch or overlap slightly, so the real crystal may have a gap, and a charged solute may then cost less.", "The remaining notes are on the crystal's structure and ground state.", "The ground state's bands, in r²SCAN+rVV10, touch or overlap only slightly, and that functional can close a real gap."]}, "run_times": {"this_property": ["Choice of a supercell: 2 s on 16 vCPUs (AMD EPYC).", "r²SCAN+rVV10 single point, 8 runs: from 17 s (16 atoms, 500 k-points) to 3.6 min (64 atoms, 5×5×5 k-mesh) on 16 vCPUs (AMD EPYC), summing to 13 min.", "r²SCAN+rVV10 relaxation in a fixed cell, 10 runs (64 atoms, 3×3×3 k-mesh): from 54 s (4 steps) to 3.8 min (8 steps) on 16 vCPUs (AMD EPYC), summing to 15 min.", "Together these used 7.5 vCPU-hours.", "Its runs, timed or not, include those on the perfect crystal, but not any shared ones behind its elements' energies and its competing phases."]}}